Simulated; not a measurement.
{"title": "Selective deposition: Ru(dmpd)₂ [bis(2,4-dimethylpentadienyl)ruthenium] on a layer of the inhibitor aniline on bare Ru(0001)", "layer": {"each_molecule_binds_by": "aniline → C₆H₆N* + ½ H₂", "molecules_in_the_full_cell": 3, "molecules_per_nm2": 1.9, "note": "The layer is taken as given here, whether or not it would form and last at a process's temperature."}, "notation": "A star marks what is bound to the surface, and an inhibitor's group is written as its formula in square brackets.", "series": [{"series": "Selective deposition: Ru(dmpd)₂ [bis(2,4-dimethylpentadienyl)ruthenium] on a layer of aniline on each surface", "what_changes": "the surface"}, {"series": "Selective deposition: each precursor on a layer of aniline on bare Ru(0001)", "what_changes": "the precursor"}, {"series": "Selective deposition: Ru(dmpd)₂ [bis(2,4-dimethylpentadienyl)ruthenium] on a layer of each inhibitor on bare Ru(0001)", "what_changes": "the inhibitor"}], "method": {"slab": "The slab was cut from the bulk crystal, with 4 atomic layers. The lowest 2 are held at the bulk's places. Its pattern was then repeated in a wider cell. Learned potentials proposed the layer's packing. For this record DFT relaxed all but the 50 held atoms of the slab's 139 (Ru₁₀₀C₁₈H₁₈N₃), in a periodic cell of 13.49 by 13.49 Å at 120° (1.57 nm²) that is 27.5 Å high. Those atoms and that height are the full layer's.", "dft": "Plane-wave PAW DFT, with a cutoff of 510 eV (around which the plane waves fade out), a 2×2 mesh of k-points shifted from Γ by 0.5 and 0.5 of a step, Gaussian smearing of 0.2 eV and a dipole correction. Each gas is one molecule in a box, at the same cutoff. Structures were converged on r²SCAN+rVV10's own forces, to 0.05 eV/Å, or at worst 0.1, unless a doubt says otherwise, by our optimiser, in which a learned potential only chooses the next point. Each energy is then a single point with a search for lower electronic states, magnetic ones included. The values in optB88-vdW and rev-vdW-DF2 are such single points on r²SCAN+rVV10's structures, and not those methods' own minima or saddles.", "search": "The structures were proposed by the potential PET-MAD (PET-MAD-S 1.6, learned from r²SCAN without spin), with D3(BJ) added. For binding, the whole precursor was dropped on the layer from up to 32 starts, and the lowest were briefly annealed with the layer. A reaction's own start counts as bound too, unless the potential's way in to it has a hump that would hinder it. A lower start behind such a hump is noted, or listed as a reaction if it binds by over 1.8 eV. Each search's energies count from the lowest, in DFT, of a few forms of the layer alone, among them any lower one that it had itself made. These reactions were searched, unless a note says otherwise: the sort that is fastest on the clean face and up to two others, at the roomiest places that the layer leaves, and the likeliest of a few sorts of attack on the inhibitor. For each, the precursor was lowered into the layer from up to 32 starts, held with its bonds half made, and annealed. The lowest structures were climbed to saddles, or scanned along those bonds. Where the top was low, the precursor was also drawn back out by stages, to look for a higher point on its way in. DFT then converged the best path's top and its products, but didn't follow the path between them. A saddle has a negative curvature in DFT along the reacting bonds, and may have soft unstable motions besides. Where none was reached, the top is a structure that springs held, without the springs' energy, which can lie above or below the true saddle. Where the way in has a top too, the values are for the one whose free energy at 500 K is estimated to be higher, and each rate takes whichever is higher by its own method and temperature. A second learned potential also annealed some of the best structures, and its structure is used where DFT found that clearly lower. A lower pose or path, or another reaction altogether, may exist.", "states": "All of these are r²SCAN+rVV10's, unless a key names another method. An atom's number is its place in the cell, and a bonded neighbour is any atom within about 1.3 times the sum of the covalent radii, which at a saddle can be a mere contact. Energies count from the surface before the step, with any arriving gas far away. The dipole is the whole cell's, and is positive where its positive end is on top. The room above a site is the mean distance to the inhibitors' nearest heavy atom from points 1.5, 3 and 4.5 Å above it, each counted up to 6 Å. Positions are those of the precursor and the atoms that hold it, with the vacuum along +z.", "rates": "Rates are by transition-state theory, from each named method's energies on r²SCAN+rVV10's structures, with a value for each temperature. The spread is the range of the methods' logarithms. rev-vdW-DF2 and optB88-vdW are close kin, so their agreement shows little. Gases are ideal, with their translation, rigid rotation, symmetry number and spin. Estimated vibrations come from a rule of ours, which turns a gas's rigid motions into soft vibrations and is fitted to calculated ones, so their prefactors are only typical ones. On 919 calculated states, most of them outside that fit, it misses the free energy's thermal part by 12% on average (about 13-fold in a rate at 280 °C), and by far more with bulky ligands, so it's shifted to match a like calculated state where there is one. For a bulky precursor that is bonded or reacting on an insulator's layer, that shift instead comes from fits of ours to how tightly its structure is held, made on about 4,000 calculated states. With each face left out in turn, they miss those states' thermal part by 5% on average (about threefold in a rate at 250 °C). They're less sure in the most crowded states, and at a top that is no saddle. On a conductor's layer the same fits are used, and are less sure, since they were made on insulators. They're corrected there by half of their mean miss on the clean face, for that precursor or else for others. Every site is taken to cover 0.2 nm², to match the calculated one, to ignore its neighbours and to trap each molecule that strikes it while it's empty. Desorption follows from that by detailed balance. “At once” marks a constant over kT/h, about 10¹³ s⁻¹, where this theory fails and no spread is given. A reaction's rate is how fast an unreacted site is converted for good, if that were its only reaction. A product can fall back until its by-product leaves, or until a further step uses it up, which is assumed to take a second. Only the time that a site spends unreacted is counted, so a rate can exceed that step's. An H atom that splits off an arriving molecule on a metal is assumed not to return. The rate includes the wait for a molecule, so it can't exceed the collisions, and methods that all reach that limit may still differ on the barrier. Tunnelling, other conformers and a weakly bound molecule's free gliding are left out, so the spread isn't the whole error. These are single steps on an ideal face, and not rates of growth."}, "known_errors": ["This method's transition states missed our check against measurements: r²SCAN+rVV10 put 18 of 19, mostly of small molecules on silicon and metals, lower against the gas than experiments do, and was off by 0.38 eV on average (76% of their mean size, or 3.7 decades in a rate at 250 °C), and rev-vdW-DF2 by 0.30 eV (59%). A second check judged r²SCAN+rVV10's mean errors by pass marks that we fixed beforehand. Its measurements are mostly of small molecules, and its desorptions mostly of weakly bound ones, near 200 K. The 55 free-energy barriers to desorption from metals were 22% off, mostly too high, which passes, but is no better than guessing one value for all (rev-vdW-DF2 was 30% off, mostly too low, and misses). Without Au and Ag r²SCAN+rVV10's error is 32%, which would miss. The 31 on bare oxides and graphite were 18% off, which passes (rev-vdW-DF2 was 29% off, and misses). The 20 prefactors of desorption were 1.5 decades off, mostly too high, which only just passes, but is no better than guessing one value for all. The 16 free-energy barriers to a first reaction on metals were 26% off, mostly too low, which misses (rev-vdW-DF2 was 26% off, mostly too low, and misses). The 14 free-energy barriers to a layer's decomposition on metals were 51% off, mostly too high, which misses, and is no better than guessing one value for all (rev-vdW-DF2 was 50% off, and misses). The worst was four times too high, in a perfect layer that left its fragments no free site, and 3 more layers gave no value. The 10 chances that a precursor reacts at a collision were 4.2 decades off, too high in 8, which misses, and is no better than guessing one value for all (rev-vdW-DF2 was 4.0 decades off, too high in 8, and misses). About half of those references are our estimates from the dose that saturates a face, whereas the calculation is for its best site. The 12 chances that H₂ or CH₄ reacts at a collision with a metal were 1.6 decades off, too high in 12, which passes (rev-vdW-DF2 was 1.0 decades off, too high in 10, and passes). The 43 full layers' densities were 27% off, which misses. On metals the outcome was right for 42 of 43 molecules that react on heating, and 18 of 27 that leave whole, which misses. Another 5 of its slowest cases hadn't ended. No rate was checked for a precursor of Mo, Ru or Hf, on a native oxide, or for any precursor on a layer.", "The layer is one packing in a small periodic cell, on an ideal slab, and a missing molecule repeats in every cell. A real layer has a range of gaps, and boundaries and dirt, and can spread aside to make room. A co-reactant can also change it, as by hydrolysing a silane's remaining ligands. So these numbers don't say whether a real film grows. No barrier in a layer has been checked against a measurement.", "Forty cases on layers were searched again, from another seed and with twice the effort. In r²SCAN+rVV10, 76 bound states moved by 0.06 eV on average (5% of the binding), and three were lower by 0.2 to 0.9 eV. 126 reactions' tops moved by 0.15 eV (13% of their mean distance from the gas's level): 12 were lower by 0.2 to 1.3 eV, and 14 higher by 0.2 to 1.0. So the fastest rate at 250 °C moved over a hundredfold on 17 of 75 faces. Both searches share their potentials and their rules for sites, and can miss the same path.", "Outside the rates, energies are electronic ones, extrapolated to no smearing, with no zero-point, thermal or entropy terms and no spin–orbit coupling. They hold for this slab and coverage, and the slab's size wasn't varied for this case.", "These are calculated steps on ideal slabs, and no forecast of whether or where a film grows, even where the methods agree. A rule that we built on such steps called 22 of 50 published cases of selective deposition rightly (44%), where always saying “no selectivity” gets 25."], "on_the_full_layer": {"the_layer_alone": {"room_above_the_roomiest_site_Å": 3.2, "work_function_eV": 3.72, "dipole_e_Å": 1.22}, "binding": {"value": {"quantity": "adsorption energy of the whole precursor, which is negative where it binds", "eV": {"r²SCAN+rVV10": -1.11, "optB88-vdW": -1.17, "rev-vdW-DF2": -0.91}, "agreement": "The slab's 3 methods with dispersion agree on the sign, and span 0.26 eV, or 23% of r²SCAN+rVV10's value."}, "held_by": "no bond or hydrogen bond, going by distances", "shortest_distances_Å": {"its H to the face's Ru": 2.58}, "height_of_its_Ru_above_the_undisturbed_layer's_highest_heavy_atom_Å": 3.0, "bader_charge_of_the_bound_molecule_e": -0.03}, "reactions": [{"sort": "scission of one of its C–H bonds", "equation": "Ru(dmpd)₂ → C₁₄H₂₁Ru* + H*, by C–H scission", "outcome": "DFT converged a saddle, which in the learned potential leads from the whole precursor to the products. On the way in between the inhibitors, the potential found no hump that lay above both its own top of the reaction and a level 1.1 eV under the gas.", "values": [{"quantity": "energy of the saddle, from the layer and the gas apart", "eV": {"r²SCAN+rVV10": 0.02, "optB88-vdW": 0.16, "rev-vdW-DF2": 0.33}, "agreement": "The slab's 3 methods with dispersion agree on the sign, and span 0.31 eV."}, {"quantity": "barrier, from the bound precursor to the saddle", "eV": {"r²SCAN+rVV10": 1.14, "optB88-vdW": 1.34, "rev-vdW-DF2": 1.24}, "agreement": "The slab's 3 methods with dispersion span 0.20 eV, or 18% of r²SCAN+rVV10's value."}, {"quantity": "that top less the same reaction's on the clean face, each from its own reactants apart, in its own cell and at its own best site, which needn't be the same one", "eV": {"r²SCAN+rVV10": 3.67, "optB88-vdW": 2.77, "rev-vdW-DF2": 3.29}, "agreement": "The slab's 3 methods with dispersion agree on the sign, and span 0.90 eV, or 25% of r²SCAN+rVV10's value."}, {"quantity": "reaction energy with all the products on the surface, from the layer and the gas apart", "eV": {"r²SCAN+rVV10": -0.87, "optB88-vdW": -0.66, "rev-vdW-DF2": -0.53}, "agreement": "The slab's 3 methods with dispersion agree on the sign, and span 0.34 eV, or 39% of r²SCAN+rVV10's value."}], "states": [{"state": "the reaction's top", "energy_eV": 0.02, "lengths_Å": {"C141–H148": 1.53, "H148–Ru97": 1.67, "C141–Ru76": 2.72}, "height_of_its_Ru_above_the_undisturbed_layer's_highest_heavy_atom_Å": 2.6, "bonded_neighbours_Å": {"Ru76": "9 Ru at 2.56 to 2.74", "Ru97": "H148 1.67, C141 2.08, 9 Ru at 2.65 to 2.73", "C141": "H149 1.10, C142 1.42, Ru97 2.08", "H148": "Ru97 1.67"}, "bader_charges_e": {"Ru76": 0.06, "Ru97": 0.1, "C141": -0.29, "H148": -0.04}, "work_function_eV": 3.36, "dipole_e_Å": 1.52}, {"state": "the products on the surface", "energy_eV": -0.87, "lengths_Å": {"C141–H148": 2.72, "H148–Ru97": 1.9, "C141–Ru76": 2.18}, "height_of_its_Ru_above_the_undisturbed_layer's_highest_heavy_atom_Å": 2.7, "bonded_neighbours_Å": {"Ru76": "C141 2.18, 9 Ru at 2.56 to 2.76", "Ru97": "H148 1.90, C141 2.10, 9 Ru at 2.60 to 2.73", "C141": "H149 1.16, C142 1.41, Ru97 2.10, Ru76 2.18, Ru77 2.35", "H148": "Ru93 1.86, Ru98 1.88, Ru97 1.90"}, "bader_charges_e": {"Ru76": 0.13, "Ru97": 0.19, "C141": -0.39, "H148": -0.29}, "work_function_eV": 3.55, "dipole_e_Å": 1.36}], "positions_Å": {"the reaction's top": "Ru76 12.15 0.74 12.30; Ru97 10.76 -1.53 12.44; Ru140 10.07 -0.98 17.07; C141 10.73 -0.51 14.25; C142 11.65 -0.40 15.32; C143 13.01 -1.03 15.21; C144 11.56 0.45 16.49; C145 10.45 1.15 17.06; C146 10.68 1.99 18.28; C147 9.15 0.94 16.55; H148 10.25 -1.94 13.97; H149 9.78 0.01 14.43; H150 13.31 -1.57 16.11; H151 13.06 -1.76 14.39; H152 13.76 -0.25 15.02; H153 12.49 0.55 17.04; H154 10.79 3.04 17.99; H155 11.57 1.69 18.83; H156 9.82 1.93 18.95; H157 8.94 1.00 15.49; H158 8.32 1.31 17.15; C159 8.30 -1.54 18.17; C160 8.75 -2.68 17.46; C161 7.86 -3.38 16.46; C162 10.10 -3.15 17.56; C163 11.17 -2.52 18.23; C164 12.55 -3.09 18.08; C165 10.94 -1.31 18.97; H166 7.33 -1.15 17.86; H167 8.48 -1.41 19.23; H168 7.82 -4.45 16.69; H169 8.21 -3.27 15.43; H170 6.84 -2.99 16.52; H171 10.36 -3.97 16.90; H172 13.31 -2.31 18.15; H173 12.69 -3.63 17.14; H174 12.75 -3.79 18.89; H175 10.21 -1.27 19.77; H176 11.85 -0.76 19.21"}}, {"sort": "an attack at the inhibitor's own N–H", "equation": "[C₆H₅N]H* + Ru(dmpd)₂ → [C₆H₅N]Ru(dmpd)* + Hdmpd"}], "rates": {"celsius": [150, 250, 350], "gas_pressure_Pa": 10, "log10_collisions_with_a_site_per_second": [4.2, 4.1, 4.1], "the_whole_molecule": {"vibrations": "estimated", "entropy_of_adsorption_J_per_mol_K_at_250_C_and_1_bar": -211, "desorption": {"log10_prefactor_per_second_at_250_C": 18.9, "arrhenius_activation_energy_eV_at_250_C": {"r²SCAN+rVV10": 1.0, "rev-vdW-DF2": 0.8, "optB88-vdW": 1.06}, "log10_rate_constant_per_second": {"r²SCAN+rVV10": [7.0, 9.3, 10.8], "rev-vdW-DF2": [9.4, 11.3, 12.5], "optB88-vdW": [6.3, 8.7, 10.4], "spread": [3.1, 2.6, 2.1]}}, "log10_share_of_sites_taken_if_it_did_not_react": {"r²SCAN+rVV10": [-2.8, -5.2, -6.7], "rev-vdW-DF2": [-5.3, -7.1, -8.4], "optB88-vdW": [-2.1, -4.6, -6.3], "spread": [3.2, 2.5, 2.1]}}, "reactions": [{"equation": "Ru(dmpd)₂ → C₁₄H₂₁Ru* + H*, by C–H scission", "note": "By r²SCAN+rVV10 at 150 °C its H could return within a second, so its rate holds only if that H is carried off.", "vibrations": "estimated", "over_its_transition_state_from_the_bound_molecule": {"log10_prefactor_per_second_at_250_C": 13.1, "arrhenius_activation_energy_eV_at_250_C": {"r²SCAN+rVV10": 0.87, "rev-vdW-DF2": 0.98, "optB88-vdW": 1.07}, "log10_rate_constant_per_second": {"r²SCAN+rVV10": [2.7, 4.7, 6.0], "rev-vdW-DF2": [1.4, 3.6, 5.2], "optB88-vdW": [0.3, 2.7, 4.4], "spread": [2.4, 2.0, 1.6]}}, "log10_reverse_rate_constant_per_second": {"r²SCAN+rVV10": [2.3, 4.3, 5.7], "rev-vdW-DF2": [2.6, 4.5, 5.8], "optB88-vdW": [3.1, 4.9, 6.2], "spread": [0.8, 0.6, 0.5]}, "log10_chance_that_a_colliding_molecule_reacts_before_it_leaves": {"r²SCAN+rVV10": [-4.3, -4.6, -4.8], "rev-vdW-DF2": [-8.0, -7.6, -7.3], "optB88-vdW": [-6.0, -6.0, -6.0], "spread": [3.7, 3.0, 2.5]}, "log10_rate_per_site_per_second_if_it_were_the_only_reaction": {"r²SCAN+rVV10": [-0.1, -0.5, -0.7], "rev-vdW-DF2": [-3.8, -3.5, -3.2], "optB88-vdW": [-1.8, -1.9, -1.9], "spread": [3.7, 3.0, 2.5]}}, {"equation": "[C₆H₅N]H* + Ru(dmpd)₂ → [C₆H₅N]Ru(dmpd)* + Hdmpd, where the inhibitor's group is in square brackets", "vibrations": "estimated", "over_its_transition_state_from_the_bound_molecule": {"log10_prefactor_per_second_at_250_C": 14.3, "log10_rate_constant_per_second": {"r²SCAN+rVV10": [-12.6, -7.5, -4.0], "rev-vdW-DF2": [-11.5, -6.6, -3.3], "optB88-vdW": [-10.9, -6.1, -2.8], "spread": [1.7, 1.4, 1.2]}}, "log10_rate_per_site_per_second_if_it_were_the_only_reaction": {"r²SCAN+rVV10": [-15.4, -12.6, -10.7], "rev-vdW-DF2": [-16.8, -13.8, -11.6], "optB88-vdW": [-13.0, -10.7, -9.1], "spread": [3.8, 3.1, 2.5]}}]}}, "on_the_layer_with_one_molecule_missing": {"the_layer_alone": {"room_above_the_roomiest_site_Å": 4.9, "work_function_eV": 4.07, "dipole_e_Å": 0.94}, "binding": {"value": {"quantity": "adsorption energy of the whole precursor, which is negative where it binds", "eV": {"r²SCAN+rVV10": -2.68, "optB88-vdW": -1.82, "rev-vdW-DF2": -2.02}, "agreement": "The slab's 3 methods with dispersion agree on the sign, and span 0.86 eV, or 32% of r²SCAN+rVV10's value."}, "held_by": "bonding of its Ru to the face's Ru and bonding of its C to the face's Ru", "shortest_distances_Å": {"its C to the face's Ru": 2.17, "its Ru to the face's Ru": 2.63}, "height_of_its_Ru_above_the_undisturbed_layer's_highest_heavy_atom_Å": 0.1, "bader_charge_of_the_bound_molecule_e": -0.94}, "reactions": [{"sort": "scission of one of its C–H bonds", "equation": "Ru(dmpd)₂ → C₁₄H₂₁Ru* + H*, by C–H scission", "outcome": "DFT converged a saddle, which in the learned potential leads from the whole precursor to the products. On the way in between the inhibitors, the potential found no hump that lay above both its own top of the reaction and a level 1.1 eV under the gas.", "values": [{"quantity": "energy of the saddle, from the layer and the gas apart", "eV": {"r²SCAN+rVV10": -2.64, "optB88-vdW": -1.73, "rev-vdW-DF2": -1.98}, "agreement": "The slab's 3 methods with dispersion agree on the sign, and span 0.91 eV, or 34% of r²SCAN+rVV10's value."}, {"quantity": "barrier, from the bound precursor to the saddle", "eV": {"r²SCAN+rVV10": 0.04, "optB88-vdW": 0.09, "rev-vdW-DF2": 0.04}, "agreement": "The slab's 3 methods with dispersion span 0.05 eV, about a value near zero."}, {"quantity": "that top less the same reaction's on the clean face, each from its own reactants apart, in its own cell and at its own best site, which needn't be the same one", "eV": {"r²SCAN+rVV10": 1.01, "optB88-vdW": 0.88, "rev-vdW-DF2": 0.97}, "agreement": "The slab's 3 methods with dispersion agree on the sign, and span 0.13 eV, or 13% of r²SCAN+rVV10's value."}, {"quantity": "reaction energy with all the products on the surface, from the layer and the gas apart", "eV": {"r²SCAN+rVV10": -3.31, "optB88-vdW": -2.46, "rev-vdW-DF2": -2.69}, "agreement": "The slab's 3 methods with dispersion agree on the sign, and span 0.85 eV, or 26% of r²SCAN+rVV10's value."}], "states": [{"state": "the reaction's top", "energy_eV": -2.64, "lengths_Å": {"C128–H136": 1.4, "H136–Ru81": 1.81, "C128–Ru81": 2.14}, "height_of_its_Ru_above_the_undisturbed_layer's_highest_heavy_atom_Å": 0.1, "bonded_neighbours_Å": {"Ru81": "H136 1.81, C128 2.14, 10 Ru at 2.65 to 2.76", "C128": "H135 1.09, H136 1.40, C129 1.43, Ru127 2.12, Ru81 2.14", "H136": "C128 1.40, Ru81 1.81"}, "bader_charges_e": {"Ru81": 0.1, "C128": -0.31, "H136": -0.06}, "work_function_eV": 3.16, "dipole_e_Å": 1.69}, {"state": "the products on the surface", "energy_eV": -3.31, "lengths_Å": {"C128–H136": 2.86, "H136–Ru81": 4.21, "C128–Ru81": 2.11}, "height_of_its_Ru_above_the_undisturbed_layer's_highest_heavy_atom_Å": 0.0, "bonded_neighbours_Å": {"Ru81": "C128 2.11, 10 Ru at 2.59 to 2.81", "C128": "H135 1.18, C129 1.45, Ru77 2.07, Ru81 2.11, Ru82 2.25", "H136": "Ru77 1.79, Ru98 1.84, Ru78 1.84"}, "bader_charges_e": {"Ru81": 0.07, "C128": -0.4, "H136": -0.28}, "work_function_eV": 3.29, "dipole_e_Å": 1.59}], "positions_Å": {"the reaction's top": "Ru76 12.15 0.74 12.43; Ru77 9.43 0.74 12.31; Ru81 10.78 3.14 12.41; Ru89 14.82 5.43 12.30; Ru90 12.13 5.53 12.43; Ru94 13.54 7.77 12.29; Ru97 10.76 -1.56 12.30; Ru127 12.35 3.72 14.56; C128 10.29 3.24 14.50; C129 10.89 2.57 15.61; C130 10.34 2.76 17.00; C131 12.04 1.73 15.42; C132 12.11 0.51 14.59; C133 13.08 -0.49 15.17; C134 10.87 -0.06 14.04; H135 9.53 3.96 14.79; H136 9.59 2.44 13.59; H137 9.65 3.60 17.07; H138 9.78 1.86 17.28; H139 11.14 2.89 17.74; H140 12.62 1.61 16.34; H141 14.02 -0.02 15.43; H142 13.30 -1.34 14.51; H143 12.67 -0.93 16.10; H144 9.94 0.42 14.40; H145 10.79 -1.17 14.27; C146 12.43 6.64 14.27; C147 12.10 5.75 15.41; C148 10.78 6.12 16.05; C149 12.97 4.96 16.23; C150 14.08 4.20 15.79; C151 14.78 3.30 16.77; C152 14.58 4.30 14.43; H153 11.74 7.49 14.33; H154 13.46 7.06 14.36; H155 9.99 6.10 15.29; H156 10.83 7.14 16.46; H157 10.50 5.45 16.86; H158 12.62 4.74 17.24; H159 15.13 2.39 16.27; H160 14.13 3.01 17.59; H161 15.65 3.80 17.19; H162 14.91 5.36 14.21; H163 15.43 3.60 14.33"}}], "not_searched": ["No further reaction was searched, since in the learned potential the precursor reacts freely with the face itself."], "rates": {"celsius": [150, 250, 350], "gas_pressure_Pa": 10, "log10_collisions_with_a_site_per_second": [4.2, 4.1, 4.1], "the_whole_molecule": {"vibrations": "estimated", "entropy_of_adsorption_J_per_mol_K_at_250_C_and_1_bar": -237, "desorption": {"log10_prefactor_per_second_at_250_C": 20.3, "arrhenius_activation_energy_eV_at_250_C": {"r²SCAN+rVV10": 2.72, "rev-vdW-DF2": 2.07, "optB88-vdW": 1.86}, "log10_rate_constant_per_second": {"r²SCAN+rVV10": [-12.1, -5.9, -1.7], "rev-vdW-DF2": [-4.4, 0.4, 3.6], "optB88-vdW": [-1.9, 2.4, 5.2], "spread": [10.2, 8.3, 6.9]}}, "log10_share_of_sites_taken_if_it_did_not_react": {"r²SCAN+rVV10": [0.0, 0.0, 0.0], "rev-vdW-DF2": [0.0, 0.0, -0.1], "optB88-vdW": [0.0, 0.0, -1.2], "spread": [0.0, 0.0, 1.2]}}, "reactions": [{"equation": "Ru(dmpd)₂ → C₁₄H₂₁Ru* + H*, by C–H scission", "vibrations": "estimated", "over_its_transition_state_from_the_bound_molecule": {"log10_rate_constant_per_second": {"r²SCAN+rVV10": ["at once", "at once", "at once"], "rev-vdW-DF2": ["at once", "at once", "at once"], "optB88-vdW": ["at once", "at once", 13.0]}}, "log10_reverse_rate_constant_per_second": {"r²SCAN+rVV10": [4.8, 6.3, 7.3], "rev-vdW-DF2": [4.4, 6.0, 7.0], "optB88-vdW": [4.0, 5.7, 6.8], "spread": [0.8, 0.6, 0.5]}, "log10_chance_that_a_colliding_molecule_reacts_before_it_leaves": {"r²SCAN+rVV10": [0.0, 0.0, 0.0], "rev-vdW-DF2": [0.0, 0.0, 0.0], "optB88-vdW": [0.0, 0.0, 0.0], "spread": [0.0, 0.0, 0.0]}, "log10_rate_per_site_per_second": {"r²SCAN+rVV10": [4.2, 4.1, 4.1], "rev-vdW-DF2": [4.2, 4.1, 4.1], "optB88-vdW": [4.2, 4.1, 4.1], "spread": [0.0, 0.0, 0.0]}}]}}, "run_times": ["annealing of the layer with the learned potential PET-MAD and D3(BJ), 2 runs (126 to 139 atoms): 431 to 497 s each on 16 vCPUs (AMD EPYC).", "search for the precursor's poses on the layer with the learned potential PET-MAD and D3(BJ), 2 runs (163 to 176 atoms): 939 to 953 s each on 16 vCPUs (AMD EPYC).", "search for the precursor's reaction in the layer with the learned potential PET-MAD and D3(BJ), 3 runs (163 to 176 atoms): 1,882 to 3,170 s each on 16 vCPUs (AMD EPYC).", "r²SCAN+rVV10 relaxation of a molecule in the DFT code, with the learned potential PET-MAD choosing the steps (37 atoms): 53 s on 16 vCPUs (AMD EPYC).", "r²SCAN+rVV10 single point of a molecule in the DFT code, with a search for lower electronic states (37 atoms): 62 s on 16 vCPUs (AMD EPYC).", "r²SCAN+rVV10 relaxation, with the learned potential PET-MAD choosing the steps, 13 runs (126 to 176 atoms): 83 to 2,391 s each on 16 vCPUs (AMD EPYC, Intel Xeon).", "anneals by molecular dynamics, and relaxations with a learned potential, and not DFT, 7 runs (163 to 176 atoms): 69 to 204 s each on one shared H100.", "r²SCAN+rVV10 single point, with a search for lower electronic states, 11 runs (126 to 176 atoms): 1,569 to 5,296 s each on 16 vCPUs (AMD EPYC, Intel Xeon).", "r²SCAN+rVV10 search for a saddle in the DFT code, with the learned potential PET-MAD choosing the steps, 5 runs (163 to 176 atoms): 439 to 1,983 s each on 16 vCPUs (AMD EPYC, Intel Xeon).", "r²SCAN+rVV10 relaxation of a molecule in the DFT code, with the learned potential PET-MAD choosing the steps (19 atoms): 93 s on 8 vCPUs (Intel Xeon).", "r²SCAN+rVV10 single point of a molecule in the DFT code, with a search for lower electronic states (19 atoms): 142 s on 8 vCPUs (Intel Xeon).", "rev-vdW-DF2 single point, with a search for lower electronic states, 11 runs (126 to 176 atoms): 759 to 2,730 s each on 16 vCPUs (AMD EPYC, Intel Xeon).", "optB88-vdW single point, with a search for lower electronic states, 11 runs (126 to 176 atoms): 780 to 3,541 s each on 16 vCPUs (AMD EPYC, Intel Xeon).", "rev-vdW-DF2 single point of a molecule in the DFT code, with a search for lower electronic states (37 atoms): 20 s on 16 vCPUs (AMD EPYC).", "optB88-vdW single point of a molecule in the DFT code, with a search for lower electronic states (37 atoms): 21 s on 16 vCPUs (AMD EPYC).", "rev-vdW-DF2 single point of a molecule in the DFT code, with a search for lower electronic states (19 atoms): 18 s on 8 vCPUs (AMD EPYC).", "optB88-vdW single point of a molecule in the DFT code, with a search for lower electronic states (19 atoms): 20 s on 8 vCPUs (AMD EPYC)."]}